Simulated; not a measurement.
{"reaction": "[Bi(NH₂OH)(H₂O)₇]³⁺ + NH₂OH ⇌ [Bi(NH₂OH)₂(H₂O)₆]³⁺ + H₂O", "what": "Binding of NH₂OH, to give Bi(III) with 2 × hydroxylamine, at a net charge of +3", "ligand": {"name": "hydroxylamine", "as_a_neutral_molecule": "NH₂OH", "SMILES_without_its_movable_protons,_and_with_its_donors_numbered": "[NH2:1][O-:2]"}, "about": "An equilibrium in water at 25 °C and infinite dilution, of the sort that decides what wet etches, cleans and polishes dissolve and keep in solution. A complex here has one central atom, and is given in its lowest form found, with whatever number of bound waters that has. Ions and ligands are crossed to fill series, so many of these species would really precipitate, polymerise or react further, or form too slowly to be seen, and none of that is considered.", "series": ["Binding of NH₂OH, to give M(III) with 2 × hydroxylamine, at a net charge of +3", "Binding of L, with a charge of 0, to give Bi(III) with 2 × L, at a net charge of +3", "Binding of NH₂OH, to give Bi(III) with n × hydroxylamine, at a net charge of +3"], "method": {"solvent": "There are two models of the water, both inside a continuum. The fuller one gives each solute 12 explicit outer waters, beyond any that are bound to its centre. The other has no outer waters. The continuum has no hydrogen bonds, and hydrates small or highly charged ions too weakly, so without outer waters a reaction that neutralises charge is often too favourable by many powers of ten.", "structures": "The learned potential OrbMol-v2, with a cheap continuum and corrections from DFT, searched the number of bound waters, the donors, the protons' places, the shape and the conformation. The lowest forms were then relaxed in B3LYP-D4 by PySCF, in C-PCM water with SMD's radii, with def2-SVP on H to F, def2-TZVP on heavier atoms (less the main groups' f functions), and diffuse functions on N, chalcogens and halogens. They were ranked by their free energy in ωB97M-V, the main method, less 8 kJ/mol for each bound water, which is our estimate of its gain from outer waters. The lowest was given outer waters, as were any close second and any likely form with one or two more bound waters, which may last only among outer ones. The lowest of those was then taken, by that method and the potential's vibrations, or by DFT's own where those were in doubt. It's used in every method. The model with no outer waters uses the form from which that cluster was begun, which needn't be its own lowest. Except under its clusters, a species is described below as it is with no outer waters.", "outer_waters": "The learned potential searched about 250 arrangements of the outer waters on that form, and B3LYP-D4 relaxed the whole of the likeliest cluster in which the solute keeps its protons and ligands. Its vibrations are from one-sided differences of DFT's forces, less the potential's estimate of their anharmonic error. A solute X has the chemical potential of X(H₂O)₁₂, less that of (H₂O)₁₂ at a twelfth of the liquid's concentration. One minimum so stands for the liquid's many arrangements. Bound waters may come off as it relaxes, which leaves more than 12 outer ones, and those further ones are subtracted at water's own chemical potential. The solute's conformation isn't searched again among the waters, so it may keep an inner hydrogen bond that they would really open. A free ligand, or an ion with only water's ligands, usually has the mean of two or three independent searches. Any CCSD(T) value with outer waters is ωB97M-V's, plus what CCSD(T) changes in the reaction without them, in which each proton is for this counted as H₃O⁺ less H₂O. There is none if a species has another form among the waters.", "free_energies": "All methods share the terms for nuclear motion: a rigid rotor with B3LYP-D4's unscaled harmonic vibrations, from differences of its forces, with Grimme's free-rotor entropy for modes under about 100 cm⁻¹. Small imaginary wavenumbers, which waters' nearly free turns often give, count as real. The terms include the spin's multiplicity and the symmetry number, which for a complex and its clusters is that of its donors on the nearest ideal polyhedron, halved if it's chiral and its ligand isn't. A linear complex has the whole molecule's, if that is larger. Other forms, conformers and orbital degeneracy aren't counted. Solutes are at 1 mol/L, and water is the pure liquid.", "energies": "Final energies are single points by PySCF, in the def2-TZVPD basis with density fitting, in SMD's continuum of water at 25 °C, with SMD18's radii for Br and I and at least 2 Å for each metal. Elements past Kr have def2's scalar-relativistic core potentials, and there is no other relativity, no spin–orbit coupling and no counterpoise correction. The second continuum is C-PCM, with 1.2 times the van der Waals radii (1.32 Å for H, and at least 2.4 Å for metals) and no surface tensions. The values in a vacuum are on the same structures. There most ions with two or more negative charges don't bind their last electrons, which only the basis holds in. CCSD(T) is a composite estimate of its basis limit in a vacuum, with ωB97M-V's solvation energy added: Hartree–Fock in quadruple zeta, MP2's correlation extrapolated from triple and quadruple zeta (both by PySCF), and Psi4's DLPNO-CCSD(T) less its local MP2 in triple zeta, with its normal cut-offs, but for a tight one on pairs and looser ones on triples. The bases are jun-cc-pV(n+d)Z for H, B to F and Al to Cl, cc-pwCVnZ for the d block, and aug-cc-pwCVnZ less its highest diffuse shell for the heavier p block, with core potentials from Cu on. The d block's outer cores and the heavier p block's d shells are correlated, and other cores are frozen. On 14 small reactions of ours, the local approximation was 0.014 eV (0.6% of their mean size) from canonical CCSD(T) on average, and at most 0.04 eV (3%), and bound every complex a little too weakly.", "water": "With outer waters, a water molecule's chemical potential is the step from (H₂O)₁₂ to (H₂O)₁₃, by the means of about 16 searches of each. Without them, it's that of one molecule in the continuum, at 55.34 mol/L.", "properties": "Charges, spins and Wiberg's bond orders are of ωB97M-V's orbitals in SMD, in intrinsic atomic orbitals that are built on the free atoms' Hartree–Fock orbitals. The frontier levels are that calculation's too, where the lowest empty one is often a diffuse state, and the dipole is about the centre of mass.", "tests": "Of 464 species that were searched again with twice the starts, 13 came out over 14 kJ/mol lower with outer waters, which is 2.5 powers of ten in a constant, and 13 as much higher. The largest fall was 25 kJ/mol. Of 925 searches of outer waters on ions that had several, 1 ended over 25 kJ/mol above their middle one, or the lower of two. Such a stray is left out, but wouldn't be noticed in a complex with a ligand, which nearly always has only one. In 189 reactions with no outer waters, ωB97M-V/def2-QZVPPD was 2.9 kJ/mol from the main method on average (4.2% of their free energies' mean size). In 189 reactions with no outer waters, ωB97M-V by Psi4 was 0.9 kJ/mol from the main method on average (1.3% of their free energies' mean size).", "runs": "The runs below include those on rival forms, whose warnings needn't apply to the forms that are used."}, "results": [{"model": "with 12 outer waters", "equation": "[Bi(NH₂OH)(H₂O)₇]³⁺ + NH₂OH ⇌ [Bi(NH₂OH)₂(H₂O)₆]³⁺ + H₂O", "known_error": "Against 553 binding constants that were measured, or follow from measured constants, ωB97M-V's values with 12 outer waters were 2.5 powers of ten off on average (50% of their mean size), with a mean error of +1.8. The other methods' average misses were: PBE0-D3(BJ) 3.3, r²SCAN-D4 2.9, CCSD(T) 2.5 (on 131). Between like-charged cases that differ only in the ion or the ligand, the 2741 changes were off by 67% of their measured mean size, and 92% of the 1754 of a power of ten or more had the right sign. Within one oxidation state, the 2708 changes were off by 67% of their measured mean size, and 92% of the 1736 of a power of ten or more had the right sign. The check of ωB97M-V, whose marks were 2 powers of ten, 50% and 85%, was missed. For the 270 with a ligand that we class, like this one, as binding by one donor, the mean error was +0.3, with a standard deviation of 1.9. For the 3 with this ion, the mean error was +3.4. Too few have this case's charges or this ligand to give an error for those.", "scatter": "Independent searches of one solute's outer waters scatter by about 6 kJ/mol, which here is a standard deviation of about 1.5 in the value.", "log₁₀ K of binding": {"ωB97M-V": 3.1, "PBE0-D3(BJ)": 3.3, "r²SCAN-D4": 2.6, "CCSD(T)": 3.3}, "agreement": "The 4 methods agree in sign, and span 0.7, or 23% of ωB97M-V's value. They share the structures and the model of the water, whose errors aren't in that spread."}, {"model": "with no outer waters", "equation": "[Bi(NH₂OH)(H₂O)₇]³⁺ + NH₂OH ⇌ [Bi(NH₂OH)₂(H₂O)₆]³⁺ + H₂O", "known_error": "Against 553 binding constants that were measured, or follow from measured constants, ωB97M-V's values with no outer waters were 9.3 powers of ten off on average (185% of their mean size), with a mean error of +9.3. The other methods' average misses were: PBE0-D3(BJ) 10.0, r²SCAN-D4 10.1, LC-ωPBE-D3(BJ) 10.4, CCSD(T) 9.1 (on 188). Between like-charged cases that differ only in the ion or the ligand, the 2741 changes were off by 121% of their measured mean size, and 93% of the 1754 of a power of ten or more had the right sign. Within one oxidation state, the 2708 changes were off by 120% of their measured mean size, and 93% of the 1736 of a power of ten or more had the right sign. The check of ωB97M-V, whose marks were 2 powers of ten, 50% and 85%, was missed. For the 270 with a ligand that we class, like this one, as binding by one donor, the mean error was +6.9, with a standard deviation of 5.1. For the 3 with this ion, the mean error was +9.9. Too few have this case's charges or this ligand to give an error for those.", "log₁₀ K of binding": {"ωB97M-V": 2.8, "PBE0-D3(BJ)": 3.5, "r²SCAN-D4": 3.6, "LC-ωPBE-D3(BJ)": 3.4, "CCSD(T)": 3.0}, "agreement": "The 5 methods agree in sign, and span 0.8, or 29% of ωB97M-V's value. They share the structures and the model of the water, whose errors aren't in that spread.", "in_another_continuum": {"ωB97M-V in C-PCM": 6.4}}], "free_energy's_parts_kJ_per_mol": {"ωB97M-V energy in a vacuum": -115.3, "ωB97M-V SMD solvation": 73.6, "B3LYP-D4 nuclear motion, with spin and symmetry": 25.5, "total with no outer waters": -16.2, "ωB97M-V change to the model with outer waters": -1.6, "total with 12 outer waters": -17.8}, "species": [{"species": "[Bi(NH₂OH)(H₂O)₇]³⁺", "spin": "singlet", "coordination_number": 8, "shape": "dodecahedral", "bonds_to_the_centre": [{"donor": "O on N of NH₂OH", "B3LYP-D4_lengths_Å": [2.306], "ωB97M-V_bond_orders": [0.43]}, {"donor": "H₂O", "B3LYP-D4_lengths_Å": [2.504, 2.515, 2.518, 2.553, 2.571, 2.621, 2.625], "ωB97M-V_bond_orders": [0.24, 0.24, 0.24, 0.21, 0.2, 0.18, 0.17]}], "ωB97M-V_charges_e": {"Bi": 1.82, "NH₂OH": 0.24, "H₂O, on average": 0.13}, "the_ligands'_movable_protons_are_on": {"amine N": 1}, "most_positive_proton": {"on": "O", "ωB97M-V_charge_e": 0.436, "B3LYP-D4_bond_length_Å": 0.972}, "ωB97M-V_levels_eV": {"highest filled": -10.597, "lowest empty": 0.37}, "ωB97M-V_dipole_D": 4.94, "ωB97M-V_SMD_solvation_energy_kJ_per_mol": -1788.4, "CCSD_T1_diagnostic": 0.0118, "B3LYP-D4_zero_point_energy_kJ_per_mol": 559.9, "symmetry_number": 1, "searched": {"relaxations by the learned potential": 528, "constitutions ranked by DFT": 86, "forms that DFT began to relax": 9}, "other_forms": [{"form": "[Bi(NH₂OH)(H₂O)₈]³⁺", "spin": "singlet", "shape": "tricapped trigonal prismatic", "donors": {"amine N of NH₂OH": 1, "H₂O": 8}, "the_ligands'_movable_protons_are_on": {"O on N": 1}, "free_energy_above_it_with_no_outer_waters_kJ_per_mol": {"ωB97M-V": 21.1, "PBE0-D3(BJ)": 26.2, "r²SCAN-D4": 23.2, "LC-ωPBE-D3(BJ)": 28.1}}, {"form": "[Bi(NH₂OH)(H₂O)₆]³⁺", "spin": "singlet", "shape": "pentagonal bipyramidal", "donors": {"O on N of NH₂OH": 1, "H₂O": 6}, "the_ligands'_movable_protons_are_on": {"amine N": 1}, "free_energy_above_it_with_no_outer_waters_kJ_per_mol": {"ωB97M-V": 6.8, "PBE0-D3(BJ)": 6.6, "r²SCAN-D4": 10.3, "LC-ωPBE-D3(BJ)": 3.9}}], "forms_compared_with_outer_waters": {"about": "Each is from its own search, and as DFT left it. Their free energies are by ωB97M-V and the learned potential's vibrations, and are unsure by about 10 kJ/mol. ", "forms": [{"form": "[Bi(NH₂OH)(H₂O)₇]³⁺", "spin": "singlet", "shape": "dodecahedral", "donors": {"O on N of NH₂OH": 1, "H₂O": 7}, "the_ligands'_movable_protons_are_on": {"amine N": 1}, "free_energy_kJ_per_mol": 0}, {"form": "[Bi(NH₂OH)(H₂O)₆]³⁺", "spin": "singlet", "shape": "capped trigonal prismatic", "donors": {"O on N of NH₂OH": 1, "H₂O": 6}, "the_ligands'_movable_protons_are_on": {"amine N": 1}, "free_energy_kJ_per_mol": 17}, {"form": "[Bi(NH₂OH)(H₂O)₈]³⁺", "spin": "singlet", "shape": "capped square antiprismatic", "donors": {"amine N of NH₂OH": 1, "H₂O": 8}, "the_ligands'_movable_protons_are_on": {"O on N": 1}, "free_energy_kJ_per_mol": 18}]}, "its_clusters_with_outer_waters": [{"hydrogen_bonds_given_to_the_outer_waters": 16, "hydrogen_bonds_taken_from_them": 5, "ωB97M-V_charge_on_them_e": 0.68, "B3LYP-D4_bonds_to_the_centre_Å": {"O on N of NH₂OH": [2.25], "H₂O": [2.491, 2.513, 2.536, 2.553, 2.601, 2.687, 2.755]}, "ωB97M-V_chemical_potential_less_that_with_no_outer_waters_kJ_per_mol": -39.1}]}, {"species": "NH₂OH", "spin": "singlet", "the_ligands'_movable_protons_are_on": {"O on N": 1}, "most_positive_proton": {"on": "O", "ωB97M-V_charge_e": 0.421, "B3LYP-D4_bond_length_Å": 0.969}, "ωB97M-V_most_negative_donor's_charge_e": -0.55, "ωB97M-V_levels_eV": {"highest filled": -10.035, "lowest empty": 1.509}, "ωB97M-V_dipole_D": 0.78, "ωB97M-V_SMD_solvation_energy_kJ_per_mol": -21.9, "CCSD_T1_diagnostic": 0.0104, "B3LYP-D4_zero_point_energy_kJ_per_mol": 104.1, "symmetry_number": 1, "searched": {"relaxations by the learned potential": 132, "constitutions ranked by DFT": 2, "forms that DFT began to relax": 3}, "its_clusters_with_outer_waters": [{"hydrogen_bonds_given_to_the_outer_waters": 2, "hydrogen_bonds_taken_from_them": 2, "ωB97M-V_charge_on_them_e": -0.06, "ωB97M-V_chemical_potential_less_that_with_no_outer_waters_kJ_per_mol": 6.5}, {"hydrogen_bonds_given_to_the_outer_waters": 2, "hydrogen_bonds_taken_from_them": 2, "ωB97M-V_charge_on_them_e": -0.05, "ωB97M-V_chemical_potential_less_that_with_no_outer_waters_kJ_per_mol": 9.8}, {"hydrogen_bonds_given_to_the_outer_waters": 1, "hydrogen_bonds_taken_from_them": 2, "ωB97M-V_charge_on_them_e": -0.06, "ωB97M-V_chemical_potential_less_that_with_no_outer_waters_kJ_per_mol": 15.2}]}, {"species": "[Bi(NH₂OH)₂(H₂O)₆]³⁺", "spin": "singlet", "coordination_number": 8, "shape": "distorted dodecahedral", "bonds_to_the_centre": [{"donor": "O on N of NH₂OH", "B3LYP-D4_lengths_Å": [2.272, 2.32], "ωB97M-V_bond_orders": [0.47, 0.41]}, {"donor": "H₂O", "B3LYP-D4_lengths_Å": [2.501, 2.541, 2.633, 2.653, 2.723, 2.749], "ωB97M-V_bond_orders": [0.24, 0.21, 0.17, 0.17, 0.13, 0.13]}], "ωB97M-V_charges_e": {"Bi": 1.78, "NH₂OH, on average": 0.26, "H₂O, on average": 0.12}, "the_ligands'_movable_protons_are_on": {"amine N": 2}, "most_positive_proton": {"on": "O", "ωB97M-V_charge_e": 0.433, "B3LYP-D4_bond_length_Å": 0.972}, "ωB97M-V_levels_eV": {"highest filled": -10.692, "lowest empty": 0.342}, "ωB97M-V_dipole_D": 6.35, "ωB97M-V_SMD_solvation_energy_kJ_per_mol": -1705.9, "CCSD_T1_diagnostic": 0.0123, "B3LYP-D4_zero_point_energy_kJ_per_mol": 611.0, "symmetry_number": 1.0, "searched": {"relaxations by the learned potential": 220, "constitutions ranked by DFT": 32, "forms that DFT began to relax": 9}, "other_forms": [{"form": "[Bi(NH₂OH)₂(H₂O)₅]³⁺", "spin": "singlet", "shape": "capped trigonal prismatic", "donors": {"O on N of NH₂OH": 2, "H₂O": 5}, "the_ligands'_movable_protons_are_on": {"amine N": 2}, "free_energy_above_it_with_no_outer_waters_kJ_per_mol": {"ωB97M-V": -5.8, "PBE0-D3(BJ)": -5.8, "r²SCAN-D4": -2.3, "LC-ωPBE-D3(BJ)": -9.0}}, {"form": "[Bi(NH₂OH)₂(H₂O)₄]³⁺", "spin": "singlet", "shape": "octahedral", "donors": {"O on N of NH₂OH": 2, "H₂O": 4}, "the_ligands'_movable_protons_are_on": {"amine N": 2}, "free_energy_above_it_with_no_outer_waters_kJ_per_mol": {"ωB97M-V": -1.8, "PBE0-D3(BJ)": -5.9, "r²SCAN-D4": 2.0, "LC-ωPBE-D3(BJ)": -10.7}}], "B3LYP-D4_harmonic_wavenumbers_cm⁻¹": "29 46 53 59 76 83 87 96 106 114 121 122 125 133 145 148 153 168 174 182 190 198 205 214 216 224 248 255 277 280 300 327 347 356 378 383 391 396 430 435 482 502 522 525 608 1058 1072 1196 1207 1220 1227 1513 1527 1548 1561 1564 1570 1571 1572 1574 1578 1596 1610 3139 3254 3400 3404 3463 3465 3702 3733 3739 3740 3746 3755 3817 3819 3819 3821 3824 3835", "B3LYP-D4_atoms_Å": "Bi 0.000 0.000 0.000; N 0.399 3.165 0.314; O 1.152 2.007 0.159; H 1.017 3.941 0.591; H -0.087 3.417 -0.560; N 1.872 1.011 -2.307; O 0.850 0.088 -2.105; H 2.792 0.545 -2.323; H 1.734 1.490 -3.209; O -1.644 -1.436 -1.508; O -1.528 1.663 -1.164; O 0.400 -0.448 2.683; O 2.459 -0.347 0.300; O -1.341 1.556 1.788; O 0.584 -2.565 -0.106; H -0.324 3.018 1.049; H 1.872 1.723 -1.540; H -1.524 -1.217 -2.447; H -2.572 -1.218 -1.320; H -1.637 1.424 -2.100; H -2.427 1.689 -0.795; H 0.212 -1.370 2.922; H 1.319 -0.301 2.959; H 2.669 -1.295 0.340; H 2.807 0.034 1.124; H -1.071 1.063 2.584; H -2.312 1.546 1.775; H 0.607 -2.975 0.775; H -0.195 -2.947 -0.546", "forms_compared_with_outer_waters": {"about": "Each is from its own search, and as DFT left it. Their free energies are by ωB97M-V and the learned potential's vibrations, and are unsure by about 10 kJ/mol. ", "forms": [{"form": "[Bi(NH₂OH)₂(H₂O)₆]³⁺", "spin": "singlet", "shape": "dodecahedral", "donors": {"O on N of NH₂OH": 2, "H₂O": 6}, "the_ligands'_movable_protons_are_on": {"amine N": 2}, "free_energy_kJ_per_mol": 0}, {"form": "[Bi(NH₂OH)₂(H₂O)₅]³⁺", "spin": "singlet", "shape": "capped trigonal prismatic", "donors": {"O on N of NH₂OH": 2, "H₂O": 5}, "the_ligands'_movable_protons_are_on": {"amine N": 2}, "free_energy_kJ_per_mol": 24}]}, "its_clusters_with_outer_waters": [{"hydrogen_bonds_given_to_the_outer_waters": 14, "hydrogen_bonds_taken_from_them": 2, "ωB97M-V_charge_on_them_e": 0.69, "B3LYP-D4_bonds_to_the_centre_Å": {"O on N of NH₂OH": [2.257, 2.295], "H₂O": [2.489, 2.499, 2.691, 2.697, 2.711, 2.802]}, "ωB97M-V_chemical_potential_less_that_with_no_outer_waters_kJ_per_mol": -39.3}], "the_first_cluster's_B3LYP-D4_atoms_Å": "Bi 0.000 0.000 0.000; N 0.433 3.120 0.484; O 1.110 1.909 0.468; H 0.870 3.701 1.226; H 0.514 3.566 -0.452; N 2.329 0.839 -1.993; O 1.219 -0.002 -1.945; H 2.871 0.601 -2.851; H 2.031 1.841 -2.035; O -1.631 -1.484 -1.728; O -1.349 1.679 -1.248; O -0.027 -0.611 2.627; O 2.372 -0.366 0.697; O -1.708 1.409 1.529; O 0.398 -2.657 -0.365; H -0.563 2.985 0.724; H 2.915 0.685 -1.157; H -1.380 -1.199 -2.633; H -2.602 -1.368 -1.645; H -1.236 1.827 -2.217; H -2.310 1.577 -1.056; H 0.232 -1.562 2.644; H 0.752 -0.115 2.964; H 2.652 -1.293 0.903; H 2.478 0.128 1.545; H -1.705 0.856 2.327; H -2.596 1.313 1.113; H 0.288 -3.043 0.534; H -0.458 -2.722 -0.830; O -0.789 2.211 -3.866; H -0.663 1.276 -4.162; H -1.470 2.597 -4.437; O 2.818 -3.740 -1.201; H 3.344 -3.074 -1.704; H 1.921 -3.354 -1.098; O -0.351 -0.456 -4.024; H 0.369 -0.322 -3.349; H 0.032 -0.997 -4.730; O 0.691 -3.255 2.304; H 1.662 -3.262 2.122; H 0.507 -4.027 2.858; O -3.831 1.238 -0.203; H -4.586 1.843 -0.249; H -4.146 0.371 -0.554; O 4.511 -1.941 -2.432; H 4.814 -1.336 -1.737; H 4.177 -1.353 -3.145; O 1.139 3.419 -2.273; H 1.642 4.127 -2.703; H 0.472 3.123 -2.933; O 2.267 0.914 3.142; H 2.150 1.892 3.094; H 2.880 0.752 3.875; O 3.529 -0.160 -4.357; H 4.189 0.322 -4.881; H 2.865 -0.463 -4.998; O 3.195 -2.901 1.329; H 3.199 -3.320 0.426; H 4.081 -3.025 1.700; O -4.382 -1.207 -1.303; H -4.749 -1.907 -0.739; H -4.950 -1.194 -2.090; O 1.866 3.682 2.896; H 2.703 4.172 2.867; H 1.384 4.064 3.647"}], "run_times": ["a search by a learned potential (OrbMol-v2, with a cheap continuum), with single points by B3LYP-D4 in C-PCM water in PySCF, 3 runs (3 to 30 atoms): 18 to 718 s each on 8 vCPUs (AMD EPYC, Intel Xeon).", "relaxation of the likeliest forms by B3LYP-D4 in C-PCM water, in PySCF, 2 runs (29 to 30 atoms): 899 to 1,274 s each on 8 vCPUs (AMD EPYC).", "a search by a learned potential (OrbMol-v2, with a cheap continuum), with single points and forces by B3LYP-D4 in C-PCM water in PySCF, 2 runs (30 atoms): 859 to 1,056 s each on 8 vCPUs (AMD EPYC).", "relaxation of the likeliest forms by B3LYP-D4 in C-PCM water, in PySCF, 2 runs (3 to 5 atoms): 17 to 33 s each on 4 vCPUs (AMD EPYC).", "vibrations by B3LYP-D4 in C-PCM water, in PySCF, 2 runs (3 to 5 atoms): 5 to 11 s each on 4 vCPUs (AMD EPYC).", "def2-TZVPD single points in PySCF, in four functionals in SMD water, and in ωB97M-V also in C-PCM and a vacuum, 11 runs (3 to 30 atoms): 11 to 1,480 s each on 4 vCPUs (AMD EPYC, Intel Xeon).", "vibrations by B3LYP-D4 in C-PCM water, in PySCF, 6 runs (23 to 30 atoms): 559 to 1,370 s each on 16 vCPUs (AMD EPYC, Intel Xeon).", "a search of outer waters by a learned potential (OrbMol-v2, with a cheap continuum), 8 runs (41 to 66 atoms): 557 to 1,462 s each on 32 vCPUs (AMD EPYC, Intel Xeon).", "relaxation with outer waters by B3LYP-D4 in C-PCM water, in PySCF, 6 runs (41 to 63 atoms): 406 to 1,432 s each on 16 vCPUs (AMD EPYC).", "def2-TZVPD single points in PySCF, in three functionals in SMD water, 5 runs (60 to 66 atoms): 788 to 1,324 s each on 32 vCPUs (AMD EPYC, Intel Xeon).", "relaxation with outer waters by B3LYP-D4 in C-PCM water, in PySCF, 2 runs (65 to 66 atoms): 898 to 1,059 s each on 32 vCPUs (AMD EPYC, Intel Xeon).", "vibrations with outer waters by B3LYP-D4 in C-PCM water, in PySCF, 10 runs (41 to 65 atoms): 809 to 4,319 s each on 32 vCPUs (AMD EPYC, Intel Xeon).", "def2-TZVPD single points in PySCF, in three functionals in SMD water, 3 runs (41 atoms): 702 to 901 s each on 8 vCPUs (AMD EPYC, Intel Xeon).", "a search by a learned potential (OrbMol-v2, with a cheap continuum), with single points and forces by B3LYP-D4 in C-PCM water in PySCF (29 atoms): 660 s on 16 vCPUs (AMD EPYC)."]}